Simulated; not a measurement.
{"material": "TiN(001) on MoSi-ended Mo₅Si₃(110) (W₅Si₃ structure)", "family": "metal films on silicides and a germanide", "design": {"metal": "TiN(001)", "substrate": "Mo5Si3(110):MoSi"}, "interface": "TiN(001) on MoSi-ended Mo₅Si₃(110) (W₅Si₃ structure)", "metal_structure": "rock salt", "model": "A clean film on a clean face, at 0 K. It is strained to a common cell with at least six of its atoms to a layer, and never to a smaller one or a multiple of that, even where the two lattices match, so it usually meets the face at many different sites. The work of adhesion is the work to part them, or twice the metal's surface energy if that is less. The contact angle follows from it by the Young–Dupré equation.", "method": "r²SCAN+rVV10 with PAW at 450 eV, in the DFT code. The learned potential PET-MAD searched for the face's reconstruction and the film's placing, and DFT relaxed the lowest that it found, with the ceramic's lower half held and the film's outer layers rigid. There is no dipole correction. Each material's crystal and surface energy, and an insulator's band edges, were calculated once beforehand, and aren't among this design's timed runs.", "check_against_measurements": {"summary": "No measurement of wetting was found for these crystals, so the values are unchecked. On insulating oxides and halides, the same method's changes were 0.73 J/m² off, against 0.84 for predicting none.", "properties": {}}, "warnings": ["This face's ending names its highest atoms, or an ionic crystal's highest cation, which needn't make up its whole outer plane.", "The film is perfectly ordered, and none of its elements is let gather at a face. Its contact angle is only formal."], "work_of_adhesion_J_per_m2": 2.51, "work_to_part_J_per_m2": 2.51, "work_to_part_before_sides_relax_J_per_m2": 4.15, "work_to_part_by_PET_MAD_J_per_m2": 1.58, "given_back_as_sides_relax_J_per_m2": {"film": 0.69, "ceramic": 0.95}, "contact_angle_degrees": 66, "metal_surface_energy_J_per_m2": 1.78, "ceramic_surface_energy_mean_of_both_faces_J_per_m2": 2.82, "first_layer_above_highest_ceramic_atom_angstrom": 2.07, "first_layer_to_nearest_ceramic_atom": {"N–Mo": {"least_angstrom": 2.1, "mean_angstrom": 2.58, "film_atoms": 15, "film_atoms_near_the_least": 10, "near_means_within_angstrom": 0.35}, "N–Si": {"least_angstrom": 2.5, "mean_angstrom": 3.31, "film_atoms": 15, "film_atoms_near_the_least": 2, "near_means_within_angstrom": 0.35}, "Ti–Mo": {"least_angstrom": 2.59, "mean_angstrom": 2.81, "film_atoms": 15, "film_atoms_near_the_least": 8, "near_means_within_angstrom": 0.35}, "Ti–Si": {"least_angstrom": 2.51, "mean_angstrom": 3.21, "film_atoms": 15, "film_atoms_near_the_least": 6, "near_means_within_angstrom": 0.35}}, "in_the_top_angstrom_of_a_cell_of_the_bare_face": "1 Si and 2 Mo", "area_angstrom2": 133.0, "film_principal_strains": [0.0338, -0.0394], "angle_as_laid_between_film_shortest_in_plane_bond_and_face_shortest_repeat_degrees": 24.9, "k_mesh": [3, 2, 1], "crystals": ["Mo₅Si₃ is indexed in I4/mcm, with a = 9.626 Å, c = 4.884 Å, as DFT relaxed it. It started from the Crystallography Open Database's entry 1537674, which PET-MAD relaxed first."], "structure_relaxed_by_PET_MAD": {"cell_angstrom": [[3.298, -9.194, 0.0], [14.463, 0.0, 0.0], [0.0, 0.0, 32.049]], "elements": ["Mo", "Mo", "Mo", "Mo", "Mo", "Mo", "Mo", "Mo", "Si", "Si", "Si", "Si", "Mo", "Mo", "Mo", "Mo", "Mo", "Mo", "Mo", "Mo", "Mo", "Mo", "Mo", "Mo", "Mo", "Mo", "Mo", "Mo", "Si", "Si", "Si", "Si", "Si", "Si", "Si", "Si", "Mo", "Mo", "Mo", "Mo", "Mo", "Mo", "Mo", "Mo", "Si", "Si", "Si", "Si", "Mo", "Mo", "Mo", "Mo", "Mo", "Mo", "Mo", "Mo", "Si", "Si", "Si", "Si", "Si", "Si", "Si", "Si", "Mo", "Mo", "Mo", "Mo", "Mo", "Mo", "Mo", "Mo", "Si", "Si", "Si", "Si", "Mo", "Mo", "Mo", "Mo", "Mo", "Mo", "Mo", "Mo", "Mo", "Mo", "Mo", "Mo", "Mo", "Mo", "Mo", "Mo", "Si", "Si", "Si", "Si", "Si", "Si", "Si", "Si", "Mo", "Mo", "Mo", "Mo", "Mo", "Mo", "Mo", "Mo", "Si", "Si", "Si", "Si", "Mo", "Mo", "Mo", "Mo", "Mo", "Mo", "Mo", "Mo", "Si", "Si", "Si", "Si", "Si", "Si", "Si", "Si", "Ti", "Ti", "Ti", "Ti", "Ti", "Ti", "Ti", "Ti", "Ti", "Ti", "Ti", "Ti", "Ti", "Ti", "Ti", "N", "N", "N", "N", "N", "N", "N", "N", "N", "N", "N", "N", "N", "N", "N", "Ti", "Ti", "Ti", "Ti", "Ti", "Ti", "Ti", "Ti", "Ti", "Ti", "Ti", "Ti", "Ti", "Ti", "Ti", "N", "N", "N", "N", "N", "N", "N", "N", "N", "N", "N", "N", "N", "N", "N", "Ti", "Ti", "Ti", "Ti", "Ti", "Ti", "Ti", "Ti", "Ti", "Ti", "Ti", "Ti", "Ti", "Ti", "Ti", "N", "N", "N", "N", "N", "N", "N", "N", "N", "N", "N", "N", "N", "N", "N", "Ti", "Ti", "Ti", "Ti", "Ti", "Ti", "Ti", "Ti", "Ti", "Ti", "Ti", "Ti", "Ti", "Ti", "Ti", "N", "N", "N", "N", "N", "N", "N", "N", "N", "N", "N", "N", "N", "N", "N"], "positions_angstrom": [[13.581, -2.559, 18.014], [6.486, -3.022, 17.965], [14.884, -7.978, 18.017], [7.41, -7.601, 18.087], [11.184, -3.906, 18.087], [3.71, -3.528, 18.017], [12.108, -8.486, 17.967], [5.016, -8.954, 18.017], [11.212, -1.307, 17.775], [4.077, -1.003, 17.768], [13.079, -5.876, 18.014], [5.507, -5.608, 18.03], [8.955, -1.971, 16.98], [1.787, -2.033, 16.931], [10.663, -6.489, 17.036], [3.154, -6.704, 17.884], [13.499, -0.284, 16.933], [6.326, -0.318, 16.974], [15.452, -4.816, 17.896], [7.924, -5.01, 17.035], [11.713, -2.307, 15.565], [4.424, -2.304, 15.614], [13.346, -6.897, 15.675], [6.02, -6.897, 15.7], [10.863, 0.002, 15.616], [3.564, 0.006, 15.565], [12.566, -4.594, 15.692], [5.243, -4.597, 15.673], [14.256, -2.692, 15.574], [6.985, -2.661, 15.595], [15.928, -7.062, 15.864], [8.619, -7.296, 15.77], [9.965, -4.2, 15.772], [2.66, -4.423, 15.86], [11.602, -8.83, 15.595], [4.316, -8.776, 15.584], [13.505, -0.324, 14.256], [6.272, -0.324, 14.33], [15.185, -4.954, 14.369], [7.945, -4.961, 14.379], [9.014, -1.977, 14.326], [1.785, -1.982, 14.254], [10.642, -6.535, 14.38], [3.401, -6.539, 14.368], [11.248, -1.135, 13.336], [4.04, -1.166, 13.336], [12.911, -5.737, 13.381], [5.676, -5.765, 13.383], [10.816, -3.936, 13.296], [3.582, -3.918, 13.305], [12.454, -8.478, 13.252], [5.22, -8.49, 13.228], [13.366, -3.006, 13.224], [6.135, -3.016, 13.252], [15.007, -7.576, 13.307], [7.772, -7.56, 13.297], [0.411, -1.148, 12.242], [7.641, -1.148, 12.264], [2.059, -5.745, 12.288], [9.291, -5.745, 12.272], [1.241, -3.464, 12.261], [8.471, -3.455, 12.267], [2.88, -8.024, 12.263], [10.113, -8.032, 12.268], [12.536, -0.691, 11.251], [5.305, -0.691, 11.251], [14.185, -5.288, 11.251], [6.954, -5.288, 11.251], [9.983, -1.607, 11.251], [2.751, -1.607, 11.251], [11.632, -6.204, 11.251], [4.4, -6.204, 11.251], [12.084, -3.448, 11.127], [4.852, -3.448, 11.127], [13.733, -8.044, 11.127], [6.502, -8.044, 11.127], [9.814, -4.262, 10.202], [2.582, -4.262, 10.202], [11.463, -8.859, 10.202], [4.232, -8.859, 10.202], [14.354, -2.633, 10.202], [7.122, -2.633, 10.202], [16.003, -7.23, 10.202], [8.772, -7.23, 10.202], [14.14, -9.18, 8.844], [6.909, -9.18, 8.844], [12.491, -4.583, 8.844], [5.26, -4.583, 8.844], [11.677, -2.312, 8.844], [4.446, -2.312, 8.844], [13.326, -6.909, 8.844], [6.095, -6.909, 8.844], [13.402, -0.381, 8.858], [6.171, -0.381, 8.858], [15.051, -4.978, 8.858], [7.82, -4.978, 8.858], [9.117, -1.918, 8.858], [1.886, -1.918, 8.858], [10.766, -6.515, 8.858], [3.535, -6.515, 8.858], [14.308, -2.65, 7.512], [7.077, -2.65, 7.512], [15.957, -7.247, 7.512], [8.726, -7.247, 7.512], [9.86, -4.245, 7.512], [2.629, -4.245, 7.512], [11.509, -8.842, 7.512], [4.278, -8.842, 7.512], [12.085, -3.448, 6.442], [4.853, -3.448, 6.442], [13.734, -8.044, 6.442], [6.502, -8.044, 6.442], [9.996, -1.603, 6.526], [2.764, -1.603, 6.526], [11.645, -6.2, 6.526], [4.413, -6.2, 6.526], [12.524, -0.696, 6.526], [5.292, -0.696, 6.526], [14.173, -5.293, 6.526], [6.941, -5.293, 6.526], [1.237, -3.448, 5.5], [8.468, -3.448, 5.5], [2.886, -8.044, 5.5], [10.118, -8.044, 5.5], [0.412, -1.149, 5.5], [7.644, -1.149, 5.5], [2.061, -5.746, 5.5], [9.293, -5.746, 5.5], [21.391, -9.742, 20.232], [19.547, -7.214, 20.164], [17.66, -4.911, 20.191], [19.125, -11.674, 19.895], [25.414, -10.356, 20.071], [23.668, -7.962, 20.125], [21.779, -5.445, 20.121], [23.132, -12.209, 20.329], [29.439, -10.972, 20.235], [27.7, -8.516, 20.329], [25.756, -6.072, 20.119], [27.162, -12.746, 20.13], [17.239, -9.035, 19.897], [29.873, -6.609, 20.192], [31.281, -13.499, 20.163], [19.316, -9.404, 20.076], [17.484, -6.965, 20.112], [15.587, -4.555, 20.112], [31.515, -11.311, 20.074], [23.406, -10.062, 20.299], [21.605, -7.601, 20.189], [19.718, -5.161, 20.353], [21.141, -11.971, 20.146], [27.425, -10.648, 20.304], [25.682, -8.235, 20.088], [23.768, -5.757, 20.277], [25.152, -12.476, 20.087], [29.691, -8.742, 20.148], [27.818, -6.361, 20.357], [29.225, -13.109, 20.191], [21.112, -11.89, 22.326], [19.284, -9.442, 22.244], [17.463, -7.009, 22.316], [15.607, -4.509, 22.31], [25.22, -12.494, 22.319], [23.384, -10.05, 22.351], [21.552, -7.614, 22.293], [19.698, -5.169, 22.367], [29.278, -13.097, 22.296], [27.446, -10.663, 22.354], [25.609, -8.217, 22.318], [23.767, -5.76, 22.308], [31.546, -11.268, 22.244], [29.718, -8.821, 22.326], [27.836, -6.351, 22.364], [21.332, -9.749, 22.302], [19.508, -7.31, 22.284], [17.643, -4.848, 22.309], [19.098, -11.576, 22.219], [25.417, -10.356, 22.289], [23.585, -7.91, 22.284], [21.74, -5.458, 22.296], [23.176, -12.202, 22.354], [29.502, -10.964, 22.304], [27.656, -8.511, 22.355], [25.798, -6.062, 22.296], [27.248, -12.802, 22.286], [17.273, -9.135, 22.218], [29.894, -6.671, 22.31], [31.327, -13.403, 22.284], [21.341, -9.743, 24.436], [19.498, -7.291, 24.436], [17.654, -4.839, 24.436], [19.108, -11.581, 24.436], [25.418, -10.356, 24.436], [23.574, -7.904, 24.436], [21.73, -5.452, 24.436], [23.185, -12.194, 24.436], [29.494, -10.968, 24.436], [27.651, -8.517, 24.436], [25.807, -6.065, 24.436], [27.262, -12.807, 24.436], [17.264, -9.13, 24.436], [29.884, -6.678, 24.436], [31.338, -13.42, 24.436], [19.303, -9.436, 24.436], [17.459, -6.984, 24.436], [15.616, -4.533, 24.436], [31.533, -11.275, 24.436], [23.38, -10.049, 24.436], [21.536, -7.597, 24.436], [19.692, -5.146, 24.436], [21.146, -11.888, 24.436], [27.456, -10.662, 24.436], [25.612, -8.21, 24.436], [23.769, -5.759, 24.436], [25.223, -12.501, 24.436], [29.689, -8.823, 24.436], [27.846, -6.372, 24.436], [29.3, -13.114, 24.436], [21.146, -11.888, 26.549], [19.303, -9.436, 26.549], [17.459, -6.984, 26.549], [15.616, -4.533, 26.549], [25.223, -12.501, 26.549], [23.38, -10.049, 26.549], [21.536, -7.597, 26.549], [19.692, -5.146, 26.549], [29.3, -13.114, 26.549], [27.456, -10.662, 26.549], [25.612, -8.21, 26.549], [23.769, -5.759, 26.549], [31.533, -11.275, 26.549], [29.689, -8.823, 26.549], [27.845, -6.372, 26.549], [21.341, -9.743, 26.549], [19.498, -7.291, 26.549], [17.654, -4.839, 26.549], [19.108, -11.581, 26.549], [25.418, -10.356, 26.549], [23.574, -7.904, 26.549], [21.73, -5.452, 26.549], [23.185, -12.194, 26.549], [29.494, -10.968, 26.549], [27.651, -8.517, 26.549], [25.807, -6.065, 26.549], [27.262, -12.807, 26.549], [17.264, -9.13, 26.549], [29.884, -6.678, 26.549], [31.338, -13.42, 26.549]]}, "structure_relaxed_by_DFT": {"cell_angstrom": [[3.298, -9.194, 0.0], [14.463, 0.0, 0.0], [0.0, 0.0, 32.049]], "elements": ["Mo", "Mo", "Mo", "Mo", "Mo", "Mo", "Mo", "Mo", "Si", "Si", "Si", "Si", "Mo", "Mo", "Mo", "Mo", "Mo", "Mo", "Mo", "Mo", "Mo", "Mo", "Mo", "Mo", "Mo", "Mo", "Mo", "Mo", "Si", "Si", "Si", "Si", "Si", "Si", "Si", "Si", "Mo", "Mo", "Mo", "Mo", "Mo", "Mo", "Mo", "Mo", "Si", "Si", "Si", "Si", "Mo", "Mo", "Mo", "Mo", "Mo", "Mo", "Mo", "Mo", "Si", "Si", "Si", "Si", "Si", "Si", "Si", "Si", "Mo", "Mo", "Mo", "Mo", "Mo", "Mo", "Mo", "Mo", "Si", "Si", "Si", "Si", "Mo", "Mo", "Mo", "Mo", "Mo", "Mo", "Mo", "Mo", "Mo", "Mo", "Mo", "Mo", "Mo", "Mo", "Mo", "Mo", "Si", "Si", "Si", "Si", "Si", "Si", "Si", "Si", "Mo", "Mo", "Mo", "Mo", "Mo", "Mo", "Mo", "Mo", "Si", "Si", "Si", "Si", "Mo", "Mo", "Mo", "Mo", "Mo", "Mo", "Mo", "Mo", "Si", "Si", "Si", "Si", "Si", "Si", "Si", "Si", "Ti", "Ti", "Ti", "Ti", "Ti", "Ti", "Ti", "Ti", "Ti", "Ti", "Ti", "Ti", "Ti", "Ti", "Ti", "N", "N", "N", "N", "N", "N", "N", "N", "N", "N", "N", "N", "N", "N", "N", "Ti", "Ti", "Ti", "Ti", "Ti", "Ti", "Ti", "Ti", "Ti", "Ti", "Ti", "Ti", "Ti", "Ti", "Ti", "N", "N", "N", "N", "N", "N", "N", "N", "N", "N", "N", "N", "N", "N", "N", "Ti", "Ti", "Ti", "Ti", "Ti", "Ti", "Ti", "Ti", "Ti", "Ti", "Ti", "Ti", "Ti", "Ti", "Ti", "N", "N", "N", "N", "N", "N", "N", "N", "N", "N", "N", "N", "N", "N", "N", "Ti", "Ti", "Ti", "Ti", "Ti", "Ti", "Ti", "Ti", "Ti", "Ti", "Ti", "Ti", "Ti", "Ti", "Ti", "N", "N", "N", "N", "N", "N", "N", "N", "N", "N", "N", "N", "N", "N", "N"], "positions_angstrom": [[13.582, -2.451, 18.017], [6.514, -3.077, 17.941], [14.871, -7.905, 17.977], [7.422, -7.661, 18.06], [11.175, -3.843, 18.061], [3.729, -3.6, 17.976], [12.079, -8.426, 17.946], [5.016, -9.052, 18.016], [11.134, -1.225, 17.804], [4.159, -1.086, 17.801], [13.063, -5.822, 17.943], [5.537, -5.692, 17.925], [8.943, -2.042, 16.961], [1.807, -2.046, 16.887], [10.655, -6.462, 16.957], [3.167, -6.674, 17.915], [13.487, -0.265, 16.888], [6.352, -0.267, 16.965], [15.428, -4.831, 17.913], [7.94, -5.038, 16.955], [11.708, -2.277, 15.58], [4.43, -2.335, 15.601], [13.384, -6.87, 15.638], [6.017, -6.936, 15.674], [10.863, 0.029, 15.604], [3.586, -0.028, 15.58], [12.577, -4.564, 15.68], [5.208, -4.629, 15.633], [14.241, -2.701, 15.576], [6.961, -2.677, 15.569], [15.943, -7.072, 15.822], [8.605, -7.312, 15.747], [9.989, -4.188, 15.747], [2.65, -4.432, 15.823], [11.63, -8.821, 15.572], [4.35, -8.797, 15.576], [13.518, -0.311, 14.259], [6.291, -0.33, 14.315], [15.172, -4.958, 14.338], [7.95, -4.952, 14.352], [9.002, -1.972, 14.314], [1.773, -1.991, 14.258], [10.64, -6.544, 14.353], [3.418, -6.539, 14.338], [11.253, -1.147, 13.348], [4.038, -1.156, 13.347], [12.901, -5.707, 13.38], [5.688, -5.789, 13.378], [10.787, -3.934, 13.294], [3.558, -3.911, 13.286], [12.452, -8.484, 13.245], [5.214, -8.509, 13.216], [13.374, -2.988, 13.217], [6.137, -3.01, 13.243], [15.029, -7.584, 13.288], [7.803, -7.562, 13.292], [0.412, -1.151, 12.236], [7.645, -1.15, 12.252], [2.062, -5.747, 12.276], [9.294, -5.747, 12.255], [1.239, -3.469, 12.252], [8.466, -3.456, 12.254], [2.886, -8.026, 12.253], [10.122, -8.038, 12.254], [12.536, -0.691, 11.251], [5.305, -0.691, 11.251], [14.185, -5.288, 11.251], [6.954, -5.288, 11.251], [9.983, -1.607, 11.251], [2.751, -1.607, 11.251], [11.632, -6.204, 11.251], [4.4, -6.204, 11.251], [12.084, -3.448, 11.127], [4.852, -3.448, 11.127], [13.733, -8.044, 11.127], [6.502, -8.044, 11.127], [9.814, -4.262, 10.202], [2.582, -4.262, 10.202], [11.463, -8.859, 10.202], [4.232, -8.859, 10.202], [14.354, -2.633, 10.202], [7.122, -2.633, 10.202], [16.003, -7.23, 10.202], [8.772, -7.23, 10.202], [14.14, -9.18, 8.844], [6.909, -9.18, 8.844], [12.491, -4.583, 8.844], [5.26, -4.583, 8.844], [11.677, -2.312, 8.844], [4.446, -2.312, 8.844], [13.326, -6.909, 8.844], [6.095, -6.909, 8.844], [13.402, -0.381, 8.858], [6.171, -0.381, 8.858], [15.051, -4.978, 8.858], [7.82, -4.978, 8.858], [9.117, -1.918, 8.858], [1.886, -1.918, 8.858], [10.766, -6.515, 8.858], [3.535, -6.515, 8.858], [14.308, -2.65, 7.512], [7.077, -2.65, 7.512], [15.957, -7.247, 7.512], [8.726, -7.247, 7.512], [9.86, -4.245, 7.512], [2.629, -4.245, 7.512], [11.509, -8.842, 7.512], [4.278, -8.842, 7.512], [12.085, -3.448, 6.442], [4.853, -3.448, 6.442], [13.734, -8.044, 6.442], [6.502, -8.044, 6.442], [9.996, -1.603, 6.526], [2.764, -1.603, 6.526], [11.645, -6.2, 6.526], [4.413, -6.2, 6.526], [12.524, -0.696, 6.526], [5.292, -0.696, 6.526], [14.173, -5.293, 6.526], [6.941, -5.293, 6.526], [1.237, -3.448, 5.5], [8.468, -3.448, 5.5], [2.886, -8.044, 5.5], [10.118, -8.044, 5.5], [0.412, -1.149, 5.5], [7.644, -1.149, 5.5], [2.061, -5.746, 5.5], [9.293, -5.746, 5.5], [21.368, -9.706, 20.187], [19.557, -7.192, 20.081], [17.659, -4.904, 20.153], [19.126, -11.672, 19.922], [25.412, -10.35, 19.981], [23.677, -7.915, 20.08], [21.733, -5.442, 20.024], [23.121, -12.168, 20.259], [29.458, -10.993, 20.186], [27.705, -8.535, 20.257], [25.794, -6.062, 20.026], [27.149, -12.784, 20.08], [17.238, -9.026, 19.924], [29.869, -6.6, 20.152], [31.268, -13.504, 20.08], [19.304, -9.394, 20.078], [17.48, -6.96, 20.097], [15.584, -4.544, 20.097], [31.522, -11.304, 20.078], [23.404, -10.037, 20.299], [21.614, -7.6, 20.16], [19.698, -5.135, 20.372], [21.127, -11.956, 20.131], [27.42, -10.663, 20.298], [25.684, -8.235, 20.063], [23.763, -5.753, 20.248], [25.141, -12.465, 20.06], [29.699, -8.742, 20.131], [27.828, -6.369, 20.363], [29.211, -13.098, 20.161], [21.117, -11.885, 22.268], [19.284, -9.428, 22.17], [17.467, -6.993, 22.249], [15.598, -4.514, 22.249], [25.208, -12.483, 22.248], [23.389, -10.019, 22.295], [21.551, -7.595, 22.211], [19.702, -5.171, 22.312], [29.276, -13.106, 22.212], [27.438, -10.682, 22.294], [25.619, -8.218, 22.246], [23.764, -5.754, 22.249], [31.542, -11.272, 22.17], [29.709, -8.815, 22.268], [27.826, -6.337, 22.309], [21.332, -9.741, 22.266], [19.503, -7.299, 22.235], [17.638, -4.836, 22.273], [19.098, -11.576, 22.18], [25.413, -10.35, 22.242], [23.585, -7.896, 22.24], [21.736, -5.447, 22.241], [23.174, -12.186, 22.296], [29.494, -10.959, 22.266], [27.653, -8.515, 22.296], [25.793, -6.06, 22.241], [27.242, -12.805, 22.24], [17.266, -9.124, 22.179], [29.889, -6.671, 22.272], [31.323, -13.402, 22.236], [21.337, -9.738, 24.391], [19.493, -7.286, 24.391], [17.65, -4.835, 24.391], [19.104, -11.577, 24.391], [25.414, -10.351, 24.391], [23.57, -7.899, 24.391], [21.726, -5.448, 24.391], [23.181, -12.19, 24.391], [29.49, -10.964, 24.391], [27.647, -8.512, 24.391], [25.803, -6.06, 24.391], [27.257, -12.802, 24.391], [17.26, -9.125, 24.391], [29.88, -6.673, 24.391], [31.334, -13.415, 24.391], [19.299, -9.432, 24.391], [17.455, -6.98, 24.391], [15.611, -4.528, 24.391], [31.529, -11.27, 24.391], [23.375, -10.044, 24.391], [21.532, -7.593, 24.391], [19.688, -5.141, 24.391], [21.142, -11.883, 24.391], [27.452, -10.657, 24.391], [25.608, -8.206, 24.391], [23.765, -5.754, 24.391], [25.219, -12.496, 24.391], [29.685, -8.819, 24.391], [27.841, -6.367, 24.391], [29.296, -13.109, 24.391], [21.142, -11.883, 26.504], [19.299, -9.432, 26.504], [17.455, -6.98, 26.504], [15.611, -4.528, 26.504], [25.219, -12.496, 26.504], [23.375, -10.044, 26.504], [21.532, -7.593, 26.504], [19.688, -5.141, 26.504], [29.296, -13.109, 26.504], [27.452, -10.657, 26.504], [25.608, -8.206, 26.504], [23.765, -5.754, 26.504], [31.529, -11.27, 26.504], [29.685, -8.819, 26.504], [27.841, -6.367, 26.504], [21.337, -9.738, 26.504], [19.493, -7.286, 26.504], [17.65, -4.835, 26.504], [19.104, -11.577, 26.504], [25.414, -10.351, 26.504], [23.57, -7.899, 26.504], [21.726, -5.448, 26.504], [23.181, -12.19, 26.504], [29.49, -10.964, 26.504], [27.647, -8.512, 26.504], [25.803, -6.06, 26.504], [27.257, -12.802, 26.504], [17.26, -9.125, 26.504], [29.88, -6.673, 26.504], [31.334, -13.415, 26.504]]}, "run_times": ["search of a film's placings with PET-MAD (248 atoms): 236 s on 16 vCPUs (AMD EPYC).", "r²SCAN+rVV10 relaxation of a slab (248 atoms): 782 s on 60 vCPUs (AMD EPYC).", "r²SCAN+rVV10 relaxation of a slab, 4 runs (120 to 128 atoms): 75 to 1,303 s each on 16 vCPUs (AMD EPYC, Intel Xeon)."]}